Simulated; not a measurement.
{"compound": "AlCe(OtBu)7", "formula": "C28H63AlCeO7", "g_per_mol": 678.9, "ligands_with_charges_guessed_from_their_bond_lengths": {"OtBu": "CC(C)(C)[O-], bound 4 by 1 O, 3 by 1 O to 2 metal atoms"}, "crystal": "The start is a measured structure (at 293 K, Johannes Schläfer et al., 2013, doi:10.1021/ic400030j; COD 4334360). As it's used here, it's in R3 and is made of molecules, with 1 C28H63AlCeO7 in a primitive cell.", "method": "Plane-wave PAW DFT in VASP 6.6.1, at 520 eV, without spin–orbit coupling. rev-vdW-DF2 relaxed the crystal, with its cell and in its starting symmetry unless a mode at Γ proved clearly unstable, and the free molecule. r²SCAN-D4, r²SCAN+rVV10 and, in all but the dearest crystals, PBE0-D4 are single points on those structures. The compound is taken to stay this crystal and to evaporate whole: melting, other crystal forms, the loss of a ligand and decomposition weren't calculated, so a value doesn't show that it can be sublimed. Each molecule is in a cube that keeps it over 9 Å from its images, with a dipole correction. The crystal's k-mesh is 2×2×2 for its energies, in a primitive cell of 9.9×9.9×9.9 Å. PBE0's exact exchange is cut off at 7 Å in both phases. No larger or smaller molecule was tried in the vapour. Every method shares rev-vdW-DF2's harmonic vibrations. The crystal has no thermal expansion or disorder, which overstates the entropy of sublimation and the pressure. The gas is ideal, with one conformer and any mirror image. Above its melting point the real pressure is the liquid's, which is lower. The vibrations come from finite differences, of 0.007 Å in the gas and 0.007 Å in the crystal, in a cell of 200 atoms at one k-point, with Phonopy and no dipole–dipole correction. Imaginary modes count as real, and none as under 8 cm⁻¹. By our own approximation, each group that can turn has a weak further spring, so that its entropy tends to a free rotor's and doesn't grow without limit.", "known_errors": ["In a check against measurements, rev-vdW-DF2 met our marks for enthalpies and temperatures, but missed our mark for changes between like compounds. They're mostly halides, carbonyls, cyclopentadienyls and β-diketonates, with no amide or alkoxide. Some vibrations, single points and gases' shapes were redone after its first scores.", "On 69 measured crystals the enthalpy's mean error was 13% in rev-vdW-DF2, 13% in r²SCAN-D4, 19% in r²SCAN+rVV10 and 11% in PBE0-D4, with biases of +8%, +3%, +17% and +3%. Part of that is the measurements', as two of one compound differ by 13% on average, in the 39 that have several. In rev-vdW-DF2 the change between 92 like pairs was off by 14 kJ/mol (81% of its mean size), with the right sign in 40 of the 53 changes of 10 kJ/mol or more.", "On 29, the kelvins at which a measured pressure is reached were off by 8%, 12%, 8% and 12%, in that order of methods, and the pressures by a mean 1.0, 1.6, 1.0 and 1.7 powers of ten. For the 16 metal-organics, hypothetical packings included, log10 of the calculated pressure over the measured one averaged +1.2, +1.9, +0.1 and +2.4, and 9 M(acac)3's entropies of sublimation were 12 to 20% too high, which r²SCAN+rVV10's high enthalpies offset.", "Hypothetical packings were off by 24% in 25 enthalpies and 15% in 6 temperatures, in rev-vdW-DF2. The worst temperature, ZrBr4's, was off by -44%.", "A second DFT program, our DFT code, repeated 44 early crystals' static energies on the same structures. It differed by a mean 1.5% in r²SCAN+rVV10, but was always lower in rev-vdW-DF2: by 4 to 7% for compounds with carbon, and by up to 18% for halides.", "In small crystals, 680 eV (six tested) or finer grids (five) moved the static energies by 0.6% at most. Another 3 Å on the least vacuum and the mesh's least repeat (eleven) moved them by up to 0.3%, or 2% in SbI3. A larger cell for the vibrations moved six crystals' entropies by up to 1.6%, and their lowest optical modes by up to 7%, but in 39 whose first cell had forces of over 0.04 eV/Å it moved the entropy by up to 6%, and in 17 of those a low mode by 10 to 58%. ", "For a random 30 early molecules of over 35 atoms, a longer search of the gas's shapes, from another seed, gained at most 0.6 kJ/mol (0.3% of the static energy). "], "spin": {"net_unpaired_electrons": "0", "about": "No other spin of the crystal's own molecule was calculated."}, "sublimation": [{"change": "AlCe(OtBu)7, crystal → AlCe(OtBu)7, gas", "static_energy_kJ_per_mol": {"rev-vdW-DF2": 154.0, "r²SCAN-D4": 128.9, "r²SCAN+rVV10": 154.1, "PBE0-D4": 124.1, "range": "30.0 kJ/mol, 21% of their mean size"}, "enthalpy_at_298_K_kJ_per_mol": {"rev-vdW-DF2": 151.6, "r²SCAN-D4": 126.6, "r²SCAN+rVV10": 151.7, "PBE0-D4": 121.8, "range": "29.9 kJ/mol, 22% of their mean size"}, "entropy_at_298_K_and_1_bar_J_per_mol_K": 256, "zero_point_change_kJ_per_mol": -1.6}], "vapour_pressure_over_the_crystal": {"°C": [25, 175, 225, 275], "log10_Pa": {"r²SCAN-D4": [3.6, 5.0, 6.2], "r²SCAN+rVV10": [0.6], "PBE0-D4": [-2.9, 4.1, 5.5, 6.7]}, "K_at_which_it_is_133_Pa_(1_Torr)": {"rev-vdW-DF2": 490, "r²SCAN-D4": 407, "r²SCAN+rVV10": 490, "PBE0-D4": 392, "range": "98 K, 22% of their mean size"}}, "parts_of_the_first_static_energy_kJ_per_mol": {"parting_the_rigid_molecules_in_rev-vdW-DF2": 158.7, "their_relaxing_in_the_gas_in_rev-vdW-DF2": -4.7, "the_D4_term_of_r²SCAN-D4": 99.4, "the_D4_term_of_PBE0-D4": 149.8}, "in_rev-vdW-DF2": {"mean_bonds_Å": {"measured": {"Al–O": 1.738, "Ce–O": 2.3, "Al to Ce (bridged, and perhaps no bond)": 3.006}, "relaxed_crystal": {"Al–O": 1.764, "Ce–O": 2.333, "Al to Ce (bridged, and perhaps no bond)": 3.022}, "gas": {"Al–O": 1.763, "Ce–O": 2.335, "Al to Ce (bridged, and perhaps no bond)": 3.019}}, "crystal": {"density_g_per_cm3": 1.259, "short_contacts_between_molecules_Å": {"H···H": 2.31, "C···H": 2.89, "C···C": 3.8}, "lowest_optical_modes_at_Γ_cm-1": "21 21 30 36 36 41 48 48 52 52 58 60", "space_group": "R3", "hall_symbol": "R 3", "cell_Å_and_degrees": [15.387, 15.387, 13.103, 90.0, 90.0, 120.0], "fractional_sites": "Ce 0.0000 0.0000 0.7861; Al 0.0000 0.0000 0.0168; O 0.0000 0.0000 0.1451; O 0.9233 0.8603 0.7122; O 0.4092 0.7781 0.6107; C 0.9500 0.0588 0.2908; C 0.9814 0.7801 0.5958; C 0.8129 0.7680 0.5745; C 0.1760 0.3478 0.3890; C 0.8536 0.5922 0.3736; C 0.6760 0.5500 0.3362; C 0.1362 0.2705 0.8610; C 0.0000 0.0000 0.2529; C 0.8902 0.7726 0.6513; C 0.7680 0.5473 0.2957; H 0.9925 0.1373 0.2644; H 0.8729 0.0250 0.2610; H 0.9468 0.0589 0.3748; H 0.0139 0.8451 0.5437; H 0.9604 0.7118 0.5510; H 0.0397 0.7906 0.6512; H 0.8480 0.8333 0.5230; H 0.7817 0.6991 0.5280; H 0.7509 0.7695 0.6148; H 0.2306 0.3539 0.4469; H 0.1106 0.3432 0.4287; H 0.1509 0.2777 0.3458; H 0.8282 0.5527 0.4474; H 0.8801 0.6725 0.3860; H 0.9169 0.5844 0.3461; H 0.6500 0.5080 0.4086; H 0.6943 0.6279 0.3507; H 0.2806 0.8490 0.6141; H 0.5357 0.9348 0.4991; H 0.0761 0.2363 0.8034; H 0.8234 0.6830 0.2040"}, "gas": {"AlCe(OtBu)7": {"search": "The learned potential OrbMol-v2 relaxed 40 shaken starts, with any groups turned, and no other isomer tried. DFT relaxed the shape that it has in the crystal's start, and the potential's lowest. They ended within 0.3 kJ/mol.", "ligand_atoms_at_bonding_distance": "Al has 4 O; Ce has 6 O", "dipole_D": 0.17, "symmetry_within_0.3_Å": {"symmetry_number": 3, "is_chiral": true}, "lowest_modes_cm-1": "16 16 21 27 27 32 38 38 45 48 48 51", "structure_Å": "Ce -0.553 -0.490 0.622; Al 1.175 1.041 -1.323; O 2.136 1.892 -2.404; O -0.714 -2.566 0.319; O -2.580 0.066 0.733; O 0.004 -0.414 2.650; O 0.199 1.864 -0.066; O 1.858 -0.172 -0.196; O -0.164 -0.015 -1.869; C 3.944 3.460 -2.521; C 3.692 1.606 -4.204; C 2.044 3.508 -4.171; C -2.584 -4.018 -0.078; C -0.679 -4.699 1.421; C -0.311 -4.485 -1.063; C -3.961 0.853 2.532; C -4.824 -0.780 0.822; C -4.331 1.599 0.152; C 0.592 -2.108 4.246; C -0.828 -0.129 4.884; C 1.608 0.198 4.326; C 0.338 4.263 -0.171; C 1.933 2.934 1.263; C -0.505 3.076 1.877; C 4.252 -0.360 -0.333; C 2.754 -1.818 -1.747; C 2.846 -2.140 0.749; C -0.356 -0.153 -4.262; C -1.630 1.592 -2.958; C -2.236 -0.843 -2.744; C 2.945 2.608 -3.315; C -1.071 -3.935 0.150; C -3.918 0.433 1.059; C 0.343 -0.613 4.020; C 0.501 3.032 0.726; C 2.925 -1.124 -0.391; C -1.097 0.155 -2.957; H 3.409 4.176 -1.878; H 4.566 2.817 -1.880; H 4.606 4.026 -3.195; H 4.334 0.956 -3.590; H 2.974 0.971 -4.747; H 4.325 2.125 -4.941; H 1.323 2.898 -4.737; H 1.481 4.204 -3.529; H 2.638 4.097 -4.887; H -3.119 -3.596 0.786; H -2.906 -5.063 -0.214; H -2.867 -3.444 -0.973; H -1.219 -4.290 2.289; H -0.923 -5.769 1.328; H 0.402 -4.601 1.609; H -0.554 -3.897 -1.962; H 0.775 -4.426 -0.894; H -0.578 -5.537 -1.250; H -3.635 0.019 3.172; H -4.980 1.147 2.829; H -3.285 1.705 2.707; H -4.513 -1.616 1.467; H -5.875 -0.537 1.046; H -4.757 -1.109 -0.227; H -3.642 2.447 0.287; H -4.302 1.292 -0.904; H -5.353 1.937 0.389; H -0.313 -2.683 3.998; H 0.858 -2.309 5.297; H 1.413 -2.460 3.603; H -1.735 -0.708 4.650; H -0.603 -0.249 5.956; H -1.035 0.934 4.687; H 2.430 -0.116 3.664; H 1.423 1.271 4.165; H 1.925 0.052 5.371; H 1.039 4.213 -1.019; H 0.536 5.190 0.391; H -0.687 4.306 -0.571; H 2.659 2.915 0.432; H 2.172 3.799 1.903; H 2.057 2.012 1.851; H -1.531 3.118 1.478; H -0.411 2.174 2.504; H -0.339 3.961 2.511; H 4.292 0.395 -1.133; H 5.106 -1.045 -0.454; H 4.349 0.155 0.636; H 2.824 -1.086 -2.569; H 3.538 -2.577 -1.900; H 1.770 -2.307 -1.803; H 2.942 -1.626 1.718; H 1.878 -2.666 0.728; H 3.652 -2.887 0.667; H 0.485 0.545 -4.397; H -1.029 -0.059 -5.129; H 0.044 -1.178 -4.237; H -0.809 2.310 -3.124; H -2.373 1.734 -3.759; H -2.101 1.824 -1.992; H -1.837 -1.869 -2.718; H -2.748 -0.643 -1.789; H -2.975 -0.776 -3.558"}}}, "run_times": ["r²SCAN single point on a molecule, to choose its spin, in VASP (100 atoms): 251 s on 32 vCPUs (Intel Xeon).", "rev-vdW-DF2 relaxation of a crystal and its cell in VASP (100 atoms): 1,286 s on 16 vCPUs (Intel Xeon).", "rev-vdW-DF2 force constants of a crystal by finite differences in VASP, 4 runs (200 atoms): 4,419 to 5,469 s each on 16 vCPUs (AMD EPYC).", "phonons and free energies from the force constants, in Phonopy (100 atoms): 4 s on 4 vCPUs (Intel Xeon).", "single points on a crystal, up to r²SCAN+rVV10, in VASP (100 atoms): 443 s on 16 vCPUs (AMD EPYC).", "single points on a crystal, up to PBE0, in VASP (100 atoms): 2,730 s on 16 vCPUs (AMD EPYC).", "rev-vdW-DF2 single point on a molecule in its crystal's shape, in VASP (100 atoms): 793 s on 32 vCPUs (AMD EPYC).", "a search of a molecule's shapes, with the learned potential OrbMol-v2 (100 atoms): 374 s on 8 vCPUs (Intel Xeon).", "rev-vdW-DF2 relaxation of a molecule in VASP, 2 runs (100 atoms): 1,182 to 2,951 s each on 32 vCPUs (AMD EPYC).", "rev-vdW-DF2 force constants of a molecule by finite differences in VASP, 12 runs (100 atoms): 3,282 to 10,274 s each on 32 vCPUs (AMD EPYC, Intel Xeon).", "single points on a molecule, up to r²SCAN+rVV10, in VASP (100 atoms): 805 s on 32 vCPUs (AMD EPYC).", "single points on a molecule, up to PBE0, in VASP (100 atoms): 1,856 s on 32 vCPUs (AMD EPYC)."]}